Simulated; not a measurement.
{"material": "amorphous SiO₂/largely crystalline HfO₂ with an oxide layer of 75% Sc and 25% Bi", "family": "dipole layers between amorphous silica and largely crystalline hafnia", "design": {"dopant": "Bi", "codopant": "Sc", "share": 75}, "added_cations_1e14_per_cm2": {"Bi": 1.81, "Sc": 5.44}, "method": "Learned potentials made this structure. NEP89 quenched the two films, and PET-MAD relaxed them, and then, with every mass set to 25 u, melted the middle of the stack at 5000 K, held it at 3200 K for 4.5 ps, cooled it to 1400 K in 9 ps and then to 100 K, and relaxed it. r²SCAN at 500 eV (PAW, Γ point, dipole correction) then relaxed it for up to 12 steps, towards 0.12 eV/Å. Atoms tagged 0 stayed where the potentials put them, and those tagged 2 moved as one body. The undoped stacks' and crystalline oxides' values were calculated beforehand in the DFT code, with the same PAW files. A threshold shift is the vacuum step of a blank, which is the same stack with a layer of HfO₂, less this stack's.", "check_against_measurements": "This method missed its check: for six elements, differences between mean shifts were 0.32 V off, where 0.25 was allowed and predicting no change gives 0.44. That supports a large change's direction, and not its size. The other quantities are unchecked. No measured shift was compared for Bi. Measured with Sc alone, in other stacks: −0.05 V for a whole film of its oxide, with fixed charge taken out (Adachi et al., ECS Transactions 11(4), 157, 2007).", "limits": "There is no silicon channel, gate metal or fixed charge, and the layer was put at the interface by hand. The potentials have no explicit long-range electrostatics. PET-MAD's energies favour large dipoles more than r²SCAN's do, so it probably exaggerates differences between layers. The slab's free faces can set its gap. The melt's height is fixed by an assumed volume for each oxide, which the added thickness mostly repeats.", "note": "This is one small glass. Its step scatters from glass to glass by 0.6 to 1.2 V, depending on the layer, so only the mean of many is a prediction. A state's shares are as the DFT code divides it among the atoms, and another division would give other shares.", "zero_of_the_shifts": "The blank only adds HfO₂ to HfO₂, which should shift nothing, yet its vacuum step lies 0.26 ± 0.05 V from that of the stack with no layer, for an unknown cause. So the zero of these shifts is unsure by about that much, and those from the blank were mostly more negative than the measured ones.", "threshold_shift_of_all_cells_V": {"mean": -0.292, "standard_error": 0.066, "cells": 126, "mean_from_the_stack_with_no_layer": -0.022}, "r2SCAN": {"vacuum_step_hafnia_less_silica_eV": -1.802, "slab_gap_eV": 3.897, "highest_filled_state_shares": {"O": 0.95, "Si": 0.03, "Hf": 0.0, "Bi": 0.0, "Sc": 0.02}, "lowest_empty_state_shares": {"O": 0.45, "Si": 0.01, "Hf": 0.09, "Bi": 0.42, "Sc": 0.03}, "threshold_shift_V": 0.775, "largest_force_left_eV_per_angstrom": 0.063, "dopants": {"Bi": {"effective_coordination_number": 2.93, "oxygen_bond_angstrom": 2.101, "share_of_its_oxygens_on_Si": 0.17, "share_of_its_oxygens_on_Hf": 0.67}, "Sc": {"effective_coordination_number": 4.89, "oxygen_bond_angstrom": 2.067, "share_of_its_oxygens_on_Si": 0.41, "share_of_its_oxygens_on_Hf": 0.55}}, "Si_O_Si_bridges": 43, "oxygens_on_one_Si": 10, "O_O_bonds": 0}, "structure_from_the_learned_potentials": {"cell_angstrom": [10.5, 10.5, 29.0], "elements": "O Si O Si O O O O O O Si O Si O O O O Si O Si O O O Si O O Si O O O O Si Si Si O O Si O Si O O O O O O O Si Si Si O Si O Si Si O Si O O O O Si O Si Si O O O O O O Si O O Hf O O O O O O O Hf O O Hf O O Hf Hf Hf Hf O O O O O Hf O O O O O Hf O Hf Hf Hf O Hf O Hf Hf O O O Hf O Hf Hf O O O O Hf O O O O O O Hf O O Hf O O Hf O O Hf Hf O O O O Bi Sc O Sc O O O O Sc Sc O Bi Sc O O O O O Sc", "tags": "10001100010110110101101110011001111100011100111000100111100001000000010011211212221112221112221121211221212112211211211221221222211222112112221111111111111111111111", "positions_angstrom": [[1.215, 3.358, 10.146], [8.499, 0.38, 6.471], [6.005, 5.307, 8.063], [9.253, 5.872, 7.006], [5.552, 4.6, 12.039], [6.979, 3.791, 9.948], [2.183, 1.842, 8.252], [8.112, 10.235, 7.914], [0.698, 2.908, 6.332], [6.257, 8.768, 8.951], [9.8, 2.844, 7.179], [9.831, 6.328, 10.828], [0.982, 1.946, 9.352], [5.594, 0.103, 7.445], [2.9, 5.04, 11.584], [8.752, 0.504, 11.313], [1.512, 9.627, 7.921], [6.007, 7.779, 10.202], [10.091, 1.973, 8.515], [9.028, 7.368, 9.864], [4.358, 4.019, 9.761], [7.318, 10.379, 5.459], [6.558, 0.643, 10.05], [4.412, 5.112, 10.959], [5.226, 8.695, 11.283], [7.854, 5.862, 6.174], [1.434, 7.113, 6.157], [0.389, 9.815, 12.375], [2.893, 8.417, 9.895], [1.994, 0.681, 5.892], [9.397, 4.352, 7.545], [1.865, 8.789, 17.68], [10.081, 10.135, 11.045], [1.644, 3.941, 11.592], [8.265, 4.574, 12.111], [4.994, 6.465, 10.278], [5.011, 2.874, 6.256], [5.503, 6.865, 5.956], [4.252, 7.87, 5.964], [7.517, 7.26, 10.511], [3.45, 0.256, 11.008], [0.736, 0.71, 10.386], [9.069, 6.907, 8.27], [4.816, 9.271, 5.248], [9.683, 8.854, 10.084], [3.074, 8.94, 12.696], [6.953, 3.825, 11.581], [2.5, 8.381, 8.312], [2.096, 2.129, 6.648], [8.59, 2.023, 6.449], [3.68, 9.183, 11.168], [5.71, 4.23, 5.675], [5.738, 3.947, 8.94], [9.553, 5.553, 12.234], [6.927, 2.308, 12.082], [7.18, 0.768, 11.607], [0.42, 4.642, 12.429], [1.685, 7.072, 7.776], [0.053, 6.23, 6.038], [9.991, 10.393, 6.165], [1.025, 9.971, 6.39], [5.57, 7.831, 14.919], [6.66, 10.376, 8.627], [6.28, 5.552, 6.462], [3.852, 8.416, 7.431], [5.303, 1.534, 5.374], [3.381, 3.003, 6.222], [5.571, 2.79, 7.801], [1.128, 8.597, 5.562], [1.992, 2.664, 12.51], [5.718, 0.02, 5.822], [2.946, 6.941, 5.471], [1.211, 5.831, 20.172], [7.945, 9.399, 17.81], [6.419, 9.286, 21.932], [6.132, 7.986, 17.819], [4.488, 10.19, 15.543], [6.417, 4.039, 21.933], [8.281, 7.905, 19.273], [8.17, 3.713, 23.744], [8.169, 8.964, 23.745], [4.667, 5.153, 22.227], [2.715, 6.791, 14.9], [9.588, 0.145, 17.893], [9.895, 1.212, 19.641], [9.918, 9.287, 21.929], [1.176, 1.271, 23.692], [8.168, 10.402, 22.219], [1.183, 3.594, 17.522], [2.842, 1.347, 19.57], [6.369, 6.606, 16.318], [9.921, 1.312, 21.738], [4.67, 1.271, 23.691], [2.915, 4.04, 21.934], [2.738, 4.877, 18.236], [10.093, 5.233, 18.099], [4.669, 10.401, 22.22], [1.035, 2.54, 19.247], [1.166, 3.711, 23.752], [4.741, 7.798, 19.98], [9.415, 3.01, 17.145], [6.418, 6.563, 21.742], [2.918, 7.817, 23.324], [8.231, 5.428, 20.017], [2.918, 2.564, 23.319], [4.65, 3.957, 18.237], [9.918, 2.566, 23.32], [3.21, 2.401, 17.59], [8.136, 4.171, 18.231], [1.164, 8.964, 23.746], [1.168, 5.151, 22.226], [9.989, 6.665, 19.525], [9.751, 1.948, 14.325], [2.921, 1.317, 21.732], [8.14, 0.125, 20.091], [3.07, 6.422, 19.599], [4.664, 3.711, 23.748], [6.512, 6.838, 19.65], [9.406, 1.332, 16.11], [9.921, 4.036, 21.933], [8.161, 1.274, 23.689], [0.578, 8.12, 18.418], [1.174, 6.523, 23.696], [1.167, 10.403, 22.218], [6.422, 5.46, 18.189], [2.923, 6.567, 21.739], [2.917, 9.291, 21.937], [9.918, 6.563, 21.742], [8.17, 6.523, 23.697], [1.64, 4.168, 15.57], [6.455, 1.519, 19.577], [6.416, 1.313, 21.733], [4.669, 8.96, 23.745], [6.419, 7.815, 23.324], [0.958, 1.746, 16.416], [8.339, 2.639, 19.61], [9.918, 7.819, 23.321], [4.68, 5.246, 19.993], [7.795, 0.053, 15.948], [6.416, 2.566, 23.317], [8.17, 5.153, 22.224], [4.668, 6.52, 23.701], [1.134, 0.194, 20.169], [4.552, 0.119, 20.092], [8.206, 7.915, 16.31], [3.465, 4.967, 14.663], [2.806, 0.694, 16.201], [6.659, 10.4, 12.87], [6.315, 9.817, 14.709], [1.854, 9.195, 16.11], [2.702, 10.22, 18.19], [3.101, 7.772, 18.044], [9.327, 6.472, 13.542], [1.07, 2.554, 14.362], [4.652, 9.238, 18.61], [4.597, 2.577, 19.742], [9.672, 6.478, 15.625], [2.038, 0.452, 12.368], [2.304, 0.954, 14.325], [4.849, 5.118, 16.289], [6.311, 0.013, 18.235], [7.968, 5.303, 16.137], [6.443, 2.916, 17.977], [3.423, 8.559, 14.637]]}, "structure_after_r2SCAN": {"cell_angstrom": [10.5, 10.5, 29.0], "elements": "O Si O Si O O O O O O Si O Si O O O O Si O Si O O O Si O O Si O O O O Si Si Si O O Si O Si O O O O O O O Si Si Si O Si O Si Si O Si O O O O Si O Si Si O O O O O O Si O O Hf O O O O O O O Hf O O Hf O O Hf Hf Hf Hf O O O O O Hf O O O O O Hf O Hf Hf Hf O Hf O Hf Hf O O O Hf O Hf Hf O O O O Hf O O O O O O Hf O O Hf O O Hf O O Hf Hf O O O O Bi Sc O Sc O O O O Sc Sc O Bi Sc O O O O O Sc", "tags": "10001100010110110101101110011001111100011100111000100111100001000000010011211212221112221112221121211221212112211211211221221222211222112112221111111111111111111111", "positions_angstrom": [[1.195, 3.453, 10.034], [8.499, 0.38, 6.471], [6.005, 5.307, 8.063], [9.253, 5.872, 7.006], [5.582, 4.617, 12.019], [6.987, 3.789, 9.934], [2.183, 1.842, 8.252], [8.112, 10.235, 7.914], [0.698, 2.908, 6.332], [6.282, 8.771, 8.948], [9.8, 2.844, 7.179], [9.905, 6.3, 10.731], [0.985, 1.987, 9.331], [5.594, 0.103, 7.445], [2.92, 5.128, 11.507], [8.79, 0.516, 11.26], [1.512, 9.627, 7.921], [6.071, 7.78, 10.196], [10.091, 1.973, 8.515], [9.081, 7.386, 9.842], [4.364, 4.022, 9.764], [7.318, 10.379, 5.459], [6.568, 0.678, 10.027], [4.45, 5.143, 10.926], [5.267, 8.668, 11.277], [7.854, 5.862, 6.174], [1.434, 7.113, 6.157], [0.451, 9.828, 12.333], [2.914, 8.37, 9.884], [1.994, 0.681, 5.892], [9.397, 4.352, 7.545], [1.977, 8.823, 17.388], [10.127, 10.155, 11.019], [1.691, 3.997, 11.469], [8.307, 4.589, 12.061], [5.066, 6.465, 10.242], [5.011, 2.874, 6.256], [5.503, 6.865, 5.956], [4.252, 7.87, 5.964], [7.584, 7.293, 10.523], [3.534, 0.236, 10.866], [0.77, 0.759, 10.376], [9.069, 6.907, 8.27], [4.816, 9.271, 5.248], [9.744, 8.864, 10.063], [3.108, 8.982, 12.608], [6.988, 3.837, 11.559], [2.5, 8.381, 8.312], [2.096, 2.129, 6.648], [8.59, 2.023, 6.449], [3.735, 9.171, 11.096], [5.71, 4.23, 5.675], [5.738, 3.947, 8.94], [9.614, 5.547, 12.136], [6.971, 2.325, 12.076], [7.224, 0.797, 11.554], [0.468, 4.627, 12.365], [1.685, 7.072, 7.776], [0.053, 6.23, 6.038], [9.991, 10.393, 6.165], [1.025, 9.971, 6.39], [5.677, 7.784, 14.664], [6.66, 10.376, 8.627], [6.28, 5.552, 6.462], [3.852, 8.416, 7.431], [5.303, 1.534, 5.374], [3.381, 3.003, 6.222], [5.571, 2.79, 7.801], [1.128, 8.597, 5.562], [2.126, 2.702, 12.308], [5.718, 0.02, 5.822], [2.946, 6.941, 5.471], [1.362, 5.858, 19.856], [8.12, 9.441, 17.566], [6.57, 9.336, 21.605], [6.29, 8.011, 17.494], [4.623, 10.083, 15.529], [6.567, 4.09, 21.606], [8.426, 7.915, 18.983], [8.32, 3.764, 23.417], [8.32, 9.015, 23.418], [4.818, 5.204, 21.9], [2.838, 6.751, 14.695], [9.787, 0.143, 17.6], [10.052, 1.266, 19.316], [10.068, 9.338, 21.601], [1.326, 1.321, 23.364], [8.318, 10.452, 21.891], [1.286, 3.658, 17.273], [2.994, 1.378, 19.268], [6.549, 6.59, 16.029], [10.072, 1.363, 21.41], [4.82, 1.321, 23.364], [3.066, 4.091, 21.607], [2.887, 4.909, 17.943], [10.26, 5.228, 17.814], [4.82, 10.451, 21.892], [1.189, 2.592, 18.982], [1.317, 3.761, 23.424], [4.869, 7.863, 19.62], [9.545, 2.99, 16.893], [6.569, 6.614, 21.415], [3.068, 7.867, 22.996], [8.38, 5.452, 19.704], [3.068, 2.614, 22.992], [4.794, 3.981, 17.958], [10.069, 2.617, 22.992], [3.376, 2.407, 17.331], [8.267, 4.194, 17.934], [1.314, 9.014, 23.418], [1.319, 5.202, 21.899], [10.126, 6.676, 19.238], [9.917, 1.948, 14.05], [3.071, 1.368, 21.404], [8.307, 0.143, 19.758], [3.206, 6.477, 19.261], [4.814, 3.762, 23.42], [6.629, 6.886, 19.328], [9.562, 1.33, 15.827], [10.072, 4.086, 21.605], [8.312, 1.324, 23.362], [0.713, 8.124, 18.137], [1.325, 6.574, 23.368], [1.318, 10.454, 21.891], [6.561, 5.485, 17.892], [3.073, 6.617, 21.412], [3.067, 9.342, 21.61], [10.068, 6.613, 21.414], [8.321, 6.573, 23.37], [1.747, 4.218, 15.343], [6.595, 1.554, 19.265], [6.567, 1.364, 21.406], [4.82, 9.011, 23.418], [6.57, 7.865, 22.996], [1.097, 1.785, 16.167], [8.467, 2.665, 19.323], [10.069, 7.87, 22.994], [4.825, 5.318, 19.679], [7.946, 0.061, 15.716], [6.567, 2.616, 22.99], [8.321, 5.203, 21.897], [4.819, 6.571, 23.374], [1.274, 0.236, 19.855], [4.7, 0.159, 19.745], [8.348, 7.944, 16.016], [3.601, 4.942, 14.43], [2.945, 0.735, 15.975], [6.694, 10.395, 12.778], [6.435, 9.751, 14.593], [1.92, 9.233, 15.824], [2.799, 10.233, 17.916], [3.23, 7.802, 17.679], [9.396, 6.532, 13.385], [1.213, 2.608, 14.155], [4.798, 9.292, 18.203], [4.754, 2.633, 19.475], [9.864, 6.555, 15.412], [2.125, 0.466, 12.226], [2.529, 1.05, 14.118], [5.016, 5.1, 16.008], [6.48, 0.041, 17.942], [8.178, 5.313, 15.905], [6.58, 2.941, 17.678], [3.541, 8.524, 14.504]]}, "run_times": ["melt and quench of 2 cells with the learned potential PET-MAD, 64 runs (164 atoms): 3,296 to 5,388 s each on 4 vCPUs (AMD EPYC).", "r²SCAN relaxation, 126 runs (164 atoms): 92 to 1,962 s each on 16 vCPUs (AMD EPYC, Intel Xeon).", "HSE06 single point, 4 runs (164 atoms): 405 to 858 s each on 16 vCPUs (AMD EPYC, Intel Xeon)."]}